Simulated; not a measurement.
{"formula": "RbK2PuI6", "space_group": "R3", "property": "refractive index and optical absorption", "method": {"name": "r²SCAN+rVV10 by independent particles, moved to HSE06's gap, without excitons, local fields, phonons or spin–orbit coupling", "program": "dft", "known_error": "We have no test on magnets, and in our tests on 54 other crystals with direct gaps over 1.2 eV, it missed the refractive index measured below the gap by 3% on average."}, "notes": ["Spin–orbit coupling, which is left out, splits a partly filled f shell, and may change the gap and this spectrum markedly.", "The onsets share the error of HSE06's gap. We have no test on such magnets, and in our tests on four magnetic dioxides of actinides HSE06 missed the measured gap by 0.3 eV on average.", "Coordinates of k are in the reciprocal axes of the conventional cell.", "The remaining notes are on the crystal's structure and ground state.", "A partly filled 5f shell has several states in r²SCAN, and a calculation can end in one that is up to 0.1 eV per atom above the lowest, with another gap and another ranking of the magnetic orders.", "r²SCAN puts the filled 5f levels of plutonium too high and the empty ones too low, so the real gap may be much wider than r²SCAN's, as it was by 1.5 to 2 eV in our tests of three dioxides.", "With spin–orbit coupling a gap in r²SCAN+rVV10 is usually too narrow, so it needn't be nearer the real one than the gap without.", "r²SCAN+rVV10 can choose the wrong magnetic order, or give one to a crystal that really has none."], "caution": "Some of these results are doubtful; see the notes after them.", "values": {"refractive_index_at_long_wavelengths": 1.72, "electronic_permittivity": 2.97, "refractive_index_at_589_nm": 1.76, "birefringence_at_long_wavelengths": 0.005, "birefringence_at_589_nm": 0.006, "abbe_number": 29, "onset_of_direct_absorption_at_1_per_μm_eV": 4.1, "onset_above_band_gap_eV": 1.11, "onset_of_direct_absorption_at_10_per_μm_eV": 5.39, "direct_absorption_at_589_nm_per_μm": 0, "efficiency_of_an_ideal_solar_cell_0.5_μm_thick_by_direct_absorption_percent": 0.5}, "structure": {"cell": {"a": 8.658, "c": 22.349}, "sites": [["Rb", "3a", 0, 0, 0], ["K", "3a", 0, 0, 0.1985], ["K", "3a", 0, 0, 0.7167], ["Pu", "3a", 0, 0, 0.514], ["I", "9b", 0.0534, 0.3522, 0.1033], ["I", "9b", 0.0567, 0.6772, 0.2668]], "relaxed_in": "r²SCAN+rVV10", "starting_structure": "a calculated one from the Alexandria database"}, "ground_state": {"method": "r²SCAN+rVV10", "program": "dft", "energy_above_hull_meV_per_atom": 55, "magnetic_order": "ferromagnetic", "kind_of_order_is_decided_in_this_method": false}, "notes_on_the_results": {"notes": ["Every transition is moved up by 1.97 eV, which makes the least direct gap 3.04 eV, as in HSE06. The band gap in HSE06 is 3.00 eV, and without phonons nothing is absorbed between the two.", "The transition across r²SCAN+rVV10's least direct gap, at the zone-boundary point k = (0.5, 0, 0.5), is forbidden or nearly so: its Kane energy 2|p|²/m is under 0.01 eV. No transition at that point up to 3.0 eV higher has a mean Kane energy of 1 eV.", "Direct absorption that is under 1 per μm, but can still matter in a thick piece, begins at the least direct gap of 3.04 eV.", "Some polarisation reaches 1 per μm at 3.29 eV, but from 3.36 to 4.09 eV none does, and only at 4.14 eV do they all. By axis, it is first reached at 4.11 eV across c and 3.30 eV along c. In between, the strongest absorption falls back to 0.00 per μm, at 4.01 eV.", "Up to 10 eV, the mean ε₂, smoothed by 0.1 eV, has 5 peaks, of which the lowest in energy and the most prominent are 0.50 at 4.2 eV, 1.3 at 5.5 eV, 3.5 at 7.5 eV and 5.6 at 9.2 eV.", "Sunlight (AM1.5G) offers 1.9 mA/cm² above the band gap of 3.00 eV, of which a film 500 nm thick on a mirror, with no reflection at its front, absorbs 0.2. With only the radiative loss of a perfect absorber with that gap, a film's efficiency would be 0.5%. That is as uncertain as the absorption near the edge.", "The shift exceeds the gap that it corrects, so the strength of the absorption near the edge is uncertain. Where that absorption is strong, the index is uncertain too, even at long wavelengths. In a magnet one shift for all transitions is crude, and those within an ion's own shell, which colour many such crystals, are missing. Its magnetic order, with its orbitals, has less symmetry than the given structure, and so adds to any difference between polarisations. Domains, or warmth, would average that part out. With Pu, spin–orbit coupling could lower the edge by anything from almost nothing to about 1.2 eV, and no value from this spectrum is corrected for that. If p, d or f levels of Pu and I form a band edge, spin–orbit coupling mixes them, which can brighten a weak or forbidden transition, though not one that parity forbids, and can shrink the spread between polarisations. r²SCAN+rVV10 misplaces the f levels of Pu, so the transitions from or to them are unreliable.", "The order of its spins splits polarisations that the given structure makes alike, so the spread of the onsets is unsure, and the birefringence may owe something to that order.", "A weaker band lies below the main absorption, and the onset at 1 per μm may be either's.", "The remaining notes are on the crystal's structure and ground state.", "The ground state's moments on plutonium are the spins alone, without the orbital moments that spin–orbit coupling brings. The real moments on plutonium, and their order, may be quite different, or they may vanish.", "The magnetic order is undecided, since the lowest states are too close to rank with confidence.", "A distortion to a lower symmetry strains the crystal by up to 0.2% and shifts atoms by up to 0.02 Å, which is averaged out in the structure that is given."]}, "run_times": {"this_property": ["HSE06 single point with band energies, 2 runs (10 atoms, 3×3×3 k-mesh, bands at 9 k-points, spin-polarised): 17 to 18 min each on 32 vCPUs (Intel Xeon).", "PBEsol+U single point, 2 runs (10 atoms, 8 k-points, spin-polarised): 37 s to 5.1 min each on 4 vCPUs (Intel Xeon).", "PBEsol+U search for the lowest filling of the orbitals (10 atoms, 8 k-points, spin-polarised, light settings): 4.6 min on 4 vCPUs (Intel Xeon).", "r²SCAN+rVV10 single point with independent-particle optics (10 atoms, 108 k-points, 91 empty bands, k·p interpolation between the k-points, spin-polarised): 39 min on 32 vCPUs (Intel Xeon).", "r²SCAN+rVV10 single point with independent-particle optics (10 atoms, 108 k-points, 1 k-point for the optics, 32 empty bands, spin-polarised): 14 min on 16 vCPUs (Intel Xeon).", "r²SCAN+rVV10 single point with independent-particle optics, with its SCF unconverged (10 atoms, 108 k-points, 1 k-point for the optics, 32 empty bands, spin-polarised): 8.5 min on 16 vCPUs (AMD EPYC).", "Together these used 46 vCPU-hours."]}}